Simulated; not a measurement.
{"formula": "AgBS2", "space_group": "P2_1", "property": "second-order optical susceptibility", "method": {"name": "r²SCAN perturbation theory to third order, for the electrons at low frequency with the ions held", "program": "The DFT code, with our own scripts for the figures over directions", "known_error": "In our tests on 17 crystals with gaps over 1.5 eV in r²SCAN, a main entry was typically 15% from the one measured with infrared light and at worst 3 times it, in NaNO₂, and small entries were far rougher."}, "notes": ["The response has local fields but no excitons, and keeps r²SCAN's own gap, which is about 2.0 eV on its k-mesh, though a mesh can miss the band edges.", "d is half of χ⁽²⁾, in Voigt's notation with x along a, y along b and z normal to both. Symmetry, and Kleinman's at low frequency, gives the entries that aren't listed, and all change sign in the inverted crystal.", "A powder's d is Kurtz and Perry's root mean square over orientations, which ignores phase matching. The largest d is a size, without its sign.", "The remaining notes are on the crystal's structure and ground state.", "r²SCAN puts Cu's and Ag's filled d levels too high, so such a compound's gap is typically 0.6 to 1.1 eV too narrow, and can close."], "structure": {"cell": {"a": 4.269, "b": 4.854, "c": 7.511, "beta": 100.23}, "sites": [["Ag", "2a", 0.1778, 0, 0.1153], ["B", "2a", 0.102, 0.1016, 0.6133], ["S", "2a", 0.1599, 0.2962, 0.407], ["S", "2a", 0.2931, 0.2141, 0.8305]], "relaxed_in": "r²SCAN", "starting_structure": "a calculated one from the Alexandria database"}, "values": {"powder_d_pm_per_V": 30.8, "largest_d_with_pump_and_harmonic_polarised_alike_pm_per_V": 52.7, "light_polarised_for_that_d": "at θ = 34° from z and φ = 89° from x", "d_pm_per_V": {"d23": 47.4, "d22": -11.1, "d16": 6.83, "d14": 0.68}, "refractive_indices_for_light_polarised": {"at θ = 86° from z and φ = 0° from x": 2.275, "along b": 2.438, "at θ = 4° from z and φ = 180° from x": 2.659}, "miller_ratio_pm_per_V": 0.238}, "ground_state": {"method": "r²SCAN", "program": "dft", "energy_above_hull_meV_per_atom": 72, "magnetic_order": "none"}, "notes_on_the_results": {"notes": ["Miller's ratio is the powder's d over the cube of the mean linear susceptibility. The run bounds its own numerical error at 0.05 pm/V in an entry of d.", "The remaining notes are on the crystal's structure and ground state.", "The crystal lies 72 meV per atom above another structure of this formula, one built by analogy with a form of NaBS₂, in space group R3c."]}, "run_times": {"this_property": ["r²SCAN DFPT Raman tensors and χ⁽²⁾ with their ground state (8 atoms, 90 k-points, 168-point k-mesh for the density and further k-points of its own for the field's response): 65 s on 16 vCPUs (AMD EPYC)."]}}